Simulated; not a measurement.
{"formula": "BaPtH6", "space_group": "R-3m", "property": "spin–orbit splittings at the band edges", "method": {"name": "r²SCAN with spin–orbit coupling", "program": "dft", "known_error": "In our tests on 11 semiconductors with no atom heavier than tellurium, r²SCAN's split-off energies were typically 5% under the measured ones (in Carrier and Wei, arXiv:cond-mat/0403409), while its gaps are usually too narrow, and its spin splittings have had only one test against measurement (Sakano et al., arXiv:1205.3005)."}, "notes": ["The bands, and so the gap, were made self-consistent with spin–orbit coupling, with no atom moved.", "The crystal has an inversion, which with time reversal keeps every level twofold, so no band's spins are split.", "Coordinates of k are in the reciprocal axes of the conventional cell.", "The remaining notes are on the crystal's structure and ground state.", "The gap in r²SCAN is typically 20 to 30% too narrow, by our tests.", "With spin–orbit coupling a gap in r²SCAN is usually too narrow, so it needn't be nearer the real one than the gap without."], "structure": {"cell": {"a": 5.09, "c": 12.768}, "sites": [["Ba", "3a", 0, 0, 0], ["Pt", "3b", 0, 0, 0.5], ["H", "18h", 0.154, 0.846, 0.4288]], "relaxed_in": "r²SCAN", "starting_structure": "a calculated one, made by putting other elements into a structure from the Materials Project or the Crystallography Open Database and relaxing it with the learned potential PET-OMat"}, "values": {"r²SCAN_gap_without_the_coupling_eV": 3.36, "r²SCAN_gap_with_the_coupling_eV": 3.14, "valence_top_at": "Γ", "conduction_bottom_at": "zone-boundary point k = (0, 0.5, 1)", "valence_split_off_energy_eV": 0.83, "valence_spin_splitting_meV": 0, "valence_spin_splitting_coefficient_α_eV_Å": 0, "conduction_spin_splitting_meV": 0, "conduction_spin_splitting_coefficient_α_eV_Å": 0}, "ground_state": {"method": "r²SCAN", "program": "dft", "energy_above_hull_meV_per_atom": 0, "magnetic_order": "none"}, "notes_on_the_results": {"notes": ["Without the coupling, the valence edge at Γ has three levels within 130 meV. With it, the second pair of levels there lies 112 meV lower than the first, and the third 892 meV lower. That fits one threefold level which the crystal field has split, with a split-off energy of 829 meV, though the levels' orbitals weren't examined.", "Without the coupling, the conduction edge isn't a threefold level that lies clear of the other bands, so it gets no split-off energy."]}, "run_times": {"this_property": ["r²SCAN+SOC single point with band energies (8 atoms, 98 k-points, with a search for the band edges over many further k-points): 7 s on 16 vCPUs (AMD EPYC)."]}}